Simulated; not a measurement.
{"what": "Modifying a surface, as before an etch: added F, on bare Mo(100)", "coverage": "24 F atoms in the cell, which is 30.3 per nm², or 3 for each (1×1) cell of the unreconstructed face", "series": "The coverage changes, through 1, 2, 4, 6, 8, 12, 16 and 24 in the cell.", "method": "Plane-wave PAW DFT in our DFT code, with a smooth cutoff centred on 570 eV, a shifted 4×4 mesh, a dipole correction, and Gaussian smearing of 0.2 eV, extrapolated to zero. Slabs and gases were relaxed in r²SCAN+rVV10. RPBE and rev-vdW-DF2 are single points on the r²SCAN+rVV10 structures and lattice, and of those only rev-vdW-DF2 has dispersion. The cell keeps the untreated lattice, so a modified layer can be strained. Energies have no zero-point, thermal or spin–orbit terms, and none is a barrier. Each slab's energy had a search for lower electronic states, spin-polarised ones included. Each gas is the lowest of a few shapes, in each functional's own lowest spin, which needn't be the measured ground state.", "starting_surface": "Mo₅₆, over 79.1 Å². The slab was cut from the bulk crystal, with 7 atomic layers. The lowest 2 are held at the bulk's places. It lacks any reconstruction that needs a larger cell or another number of atoms, which the real clean face can have.", "search": "Basin hopping with short anneals, on the learned potentials PET-MAD-XS and PET-MAD-S (1.6), which have no spin, tried 18,670 structures, with the added atoms on the surface, in its bonds and beneath it. From the lowest, 400 more were tried on another learned potential. The lowest structures on like materials were also tried here, first on a learned potential. The surface's own atoms could move, but none was added or lost. A structure didn't count if a molecule had come off, if two like added atoms had bonded, if one lay among the held atoms, or if it stood over 6 Å above the starting top. DFT calculated 20 of them and relaxed 3, with PET-MAD-S choosing the optimiser's steps. The lowest in this cell needn't be the real surface's form, nor one that it can reach.", "known_errors": "This kind's check against measurements passed for structures, and missed for energies and levels. In r²SCAN+rVV10, 25 bond lengths of adatoms on metals, Si and Ge were off by a mean 1.3% (0.03 Å), and the commonest site was right in all 30 layers, though for I on Ni(100) the lowest structure was a rebuilt one, and not the measured overlayer. It overbound H, O, Cl and I on metals by a mean 12% of the bond to the free atom (0.41 eV in 14 cases, against a mark of 8%), and by 28% in the four with a halogen. On those 14, rev-vdW-DF2 erred by 12% and RPBE by 5%. They take the lowest calculated coverage, which can be below the measured one. In r²SCAN+rVV10, eight changes of a work function, ionisation energy or electron affinity were off by a mean 38% (0.51 eV, against a mark of 25%), and 11 of 12 measured signs were right. The largest error was 87% (2.6 eV), for O on diamond, where the search found a rebuilt layer that the real surface needn't have. Against nine measured enthalpies of reactions among main-group gases, the bare electronic energies were off by a mean 2% (0.16 eV) in r²SCAN+rVV10, 8% in RPBE, 5% in rev-vdW-DF2 and 2% in HSE06. Against four of tungsten's fluorides, which also lack spin–orbit coupling, r²SCAN+rVV10 overbound by a mean 7% (0.9 eV). Removal energies haven't been checked against measurements, and aren't etch rates. They can jump by several eV between coverages, with how well the hole heals. Of about 1,600 whose remaining atoms another calculation also reached, a fifth were over 10% lower with the rest in its lowest known form. RPBE's removal energies can be far below the others'. In one test each on Si, TiN and HfO₂, relaxing the slabs in RPBE at its own volume raised them by 1, 5 and 19% (up to 0.65 eV), which closed under a fifth of that difference. A second search, twice as hard and from another seed, ended over 0.05 eV a cell above or below the first in 3 of 78 plain overlayers, and in 33 of 76 rebuilt layers. Those 33 differed by a median 3% of the mean reaction energy (0.04 eV), and four by over 10%. On the same structures and one k-point, VASP differed from our DFT code by a mean 0.7% in both 173 reaction energies (0.01 eV) and 100 removal energies (0.03 eV). Lower structures can still have been missed. A rebuilt layer's shift of levels depends on the structure that its search ended in, which all the methods share. In 76 such layers a second search moved it by a mean 22% (0.24 eV) in r²SCAN+rVV10, and by up to 2 eV, with a change of sign. It moved 78 plain overlayers' shifts by a mean 4%, and seven of those by 0.05 to 0.5 eV. ", "doubts": ["Some of these results are doubtful; see the notes after them."], "lowest_structure_in_r²SCAN+rVV10": "Back bonds broken in the cell: 24. Added atoms that lie beneath a neighbour: 7. Atoms other than H, N, O, S and halogens that lie over 1.2 Å from the starting places that they best match: 4 Mo (up to 5.5 Å; 4 lifted by over 1.5 Å, and at most 4.2). New bonds among the surface's own atoms: 1 Mo–Mo.", "reaction_energies_eV (negative is downhill)": [{"reaction": "1/2 F₂(g) → F(surface)", "mean_from_the_starting_surface": {"r²SCAN+rVV10": -3.76, "RPBE": -3.2, "rev-vdW-DF2": -3.47}, "methods_on_its_sign": "they agree", "mean_from_16_to_24_in_the_cell": {"r²SCAN+rVV10": -3.37, "RPBE": -2.94, "rev-vdW-DF2": -3.05}}, {"reaction": "F(g) → F(surface)", "mean_from_the_starting_surface": {"r²SCAN+rVV10": -4.62, "RPBE": -4.18, "rev-vdW-DF2": -4.65}, "methods_on_its_sign": "they agree"}, {"reaction": "HF(g) → F(surface) + 1/2 H₂(g)", "mean_from_the_starting_surface": {"r²SCAN+rVV10": -0.95, "RPBE": -0.5, "rev-vdW-DF2": -0.76}, "methods_on_its_sign": "they agree"}], "taking_off_an_atom": {"about": "The energy to take one atom of the surface into the gas, alone or with ligands from within 5 Å. PET-MAD-S ranked up to 12 unlike atoms that have enough within that reach, mostly with only their own and the nearest others, and DFT relaxed what the easiest of those left behind. That had no further search, so each value is an upper bound on its reaction's energy in this cell. A lone atom was taken from a modified site. Bonds and moves are net changes, since a like atom can drop into the hole. Only these products were tried.", "from_this_surface": [{"leaves_as": "MoF₂(g)", "its_unpaired_electrons_in_r²SCAN+rVV10": 4, "energy_eV": {"r²SCAN+rVV10": 4.81, "RPBE": 2.89, "rev-vdW-DF2": 4.23}, "methods_on_the_sign": "they agree", "bonds_cut": {"Mo–F": 4}, "its_ligands": "It had 2 of its 2 ligands already.", "atoms_tried": 4, "largest_move_of_the_rest_Å": 0.95, "doubts": ["Some of these results are doubtful; see the notes after them."], "notes_on_the_results": {"doubts": ["It's magnetic in r²SCAN+rVV10 (17.3 μB over all atoms) but hardly or not at all in RPBE, so that may be r²SCAN's known excess of magnetism.", "In RPBE the program warned of: unconfirmed state.", "In rev-vdW-DF2 the program warned of: unconfirmed state."]}}, {"leaves_as": "MoF₄(g)", "its_unpaired_electrons_in_r²SCAN+rVV10": 2, "energy_eV": {"r²SCAN+rVV10": 2.74, "RPBE": 0.67, "rev-vdW-DF2": 2.06}, "methods_on_the_sign": "they agree", "bonds_cut": {"Mo–F": 4}, "its_ligands": "It had 4 of its 4 ligands already.", "atoms_tried": 4, "largest_move_of_the_rest_Å": 1.23, "doubts": ["Some of these results are doubtful; see the notes after them."], "notes_on_the_results": {"doubts": ["It's magnetic in r²SCAN+rVV10 (18.3 μB over all atoms) but hardly or not at all in RPBE, so that may be r²SCAN's known excess of magnetism.", "In RPBE the program warned of: unconfirmed state.", "In rev-vdW-DF2 the program warned of: unconfirmed state."]}}, {"leaves_as": "MoF₆(g)", "its_unpaired_electrons_in_r²SCAN+rVV10": 0, "energy_eV": {"r²SCAN+rVV10": 2.66, "RPBE": 0.89, "rev-vdW-DF2": 1.88}, "methods_on_the_sign": "they agree", "bonds_cut": {"Mo–F": 9}, "net_bonds_gained_by_the_rest": {"Mo–F": 4}, "its_ligands": "It had 6 of its 6 ligands, but by the net change it left 4 of those behind, and took 4 from other atoms.", "atoms_tried": 4, "largest_move_of_the_rest_Å": 2.41, "doubts": ["Some of these results are doubtful; see the notes after them."], "notes_on_the_results": {"doubts": ["It's magnetic in r²SCAN+rVV10 (19.1 μB over all atoms) but hardly or not at all in RPBE, so that may be r²SCAN's known excess of magnetism.", "In RPBE the program warned of: unconfirmed state.", "In rev-vdW-DF2 the program warned of: unconfirmed state."]}}], "from_the_starting_surface": [{"leaves_as": "Mo(g)", "its_unpaired_electrons_in_r²SCAN+rVV10": 6, "energy_eV": {"r²SCAN+rVV10": 6.42, "RPBE": 5.95, "rev-vdW-DF2": 7.12}, "methods_on_the_sign": "they agree", "bonds_cut": {"Mo–Mo": 6}, "atoms_tried": 3, "largest_move_of_the_rest_Å": 0.22, "doubts": ["Some of these results are doubtful; see the notes after them."], "notes_on_the_results": {"doubts": ["It's magnetic in r²SCAN+rVV10 (11.4 μB over all atoms) but hardly or not at all in RPBE, so that may be r²SCAN's known excess of magnetism."]}}]}, "the_modified_layer": {"about": "All in r²SCAN+rVV10, as means over each group. For the surface's own atoms, two numbers are the values before and after the modification. Bonds are judged by distance. A back bond joins two of the starting surface's atoms, other than H and terminal groups, and counts as broken once it's 25% longer or another atom has gone into it. ICOHP (more negative for a stronger covalent bond, and not a bond energy) and the bond order ICOBI come from our DFT code's own, still provisional projection, and compare only between bonds of the same elements. Bader's charges are left out where their basins are in doubt. Löwdin's depend on the projection, and show only trends.", "added_atoms": [{"atoms": "9 F, bonded to 2 Mo", "height_over_those_Å": 1.01, "Bader_charge_e": -0.7, "Löwdin_charge_e": -0.46, "F–Mo": {"length_Å": 2.078, "range_Å": [1.95, 2.4], "ICOHP_eV": -3.01, "ICOBI": 0.34}}, {"atoms": "6 F, bonded to 2 Mo, with at least one of those over 0.6 Å above it", "height_over_those_Å": -0.09, "Bader_charge_e": -0.7, "Löwdin_charge_e": -0.49, "F–Mo": {"length_Å": 2.067, "range_Å": [1.99, 2.19], "ICOHP_eV": -3.12, "ICOBI": 0.34}}, {"atoms": "6 F, bonded to 1 Mo", "height_over_those_Å": 1.02, "Bader_charge_e": -0.58, "Löwdin_charge_e": -0.38, "F–Mo": {"length_Å": 1.836, "ICOHP_eV": -6.32, "ICOBI": 0.87}}, {"atoms": "2 F, bonded to 3 Mo", "height_over_those_Å": 1.09, "Bader_charge_e": -0.7, "Löwdin_charge_e": -0.46, "F–Mo": {"length_Å": 2.194, "range_Å": [2.07, 2.42], "ICOHP_eV": -2.16, "ICOBI": 0.23}}, {"atoms": "1 F, bonded to 1 Mo, with at least one of those over 0.6 Å above it", "height_over_those_Å": -1.58, "Bader_charge_e": -0.66, "Löwdin_charge_e": -0.48, "F–Mo": {"length_Å": 1.889, "ICOHP_eV": -5.31, "ICOBI": 0.66}}], "lowest_and_highest_added_atom_over_the_starting_top_Å": [0.54, 5.8], "mean_distance_to_the_nearest_like_added_atom_Å": {"F": 2.6}, "the_surface's_atoms": [{"atoms": "8 Mo, bonded to 1 F of the added atoms", "rise_Å": -0.03, "Bader_charge_e": [0.05, 0.32], "change_of_Löwdin_charge_e": 0.15, "size_of_the_Hirshfeld_moment_μB": [0.02, 0.24], "back_bonds_an_atom": {"before": 8.0, "kept": 6.0, "broken": 2.0}, "kept_back_bonds": {"to": "Mo", "length_Å": [2.707, 2.697], "ICOHP_eV": [-2.03, -2.19], "ICOBI": [0.512, 0.597]}}, {"atoms": "2 Mo, bonded to 2 F of the added atoms", "rise_Å": -0.21, "Bader_charge_e": [-0.1, 0.61], "change_of_Löwdin_charge_e": 0.64, "size_of_the_Hirshfeld_moment_μB": [0, 0.35], "back_bonds_an_atom": {"before": 6.0, "kept": 4.0, "broken": 2.0, "new": {"Mo": 1.0}}, "kept_back_bonds": {"to": "Mo", "length_Å": [2.66, 2.55], "ICOHP_eV": [-2.33, -2.97], "ICOBI": [0.651, 0.907]}}, {"atoms": "1 lifted Mo, bonded to 4 F of the added atoms", "rise_Å": 3.44, "Bader_charge_e": [-0.1, 1.94], "change_of_Löwdin_charge_e": 1.4, "back_bonds_an_atom": {"before": 6.0, "kept": 0.0, "broken": 6.0, "new": {"Mo": 1.0}}}, {"atoms": "2 Mo, bonded to 5 F of the added atoms", "rise_Å": 0.23, "Bader_charge_e": [-0.1, 1.35], "change_of_Löwdin_charge_e": 1.1, "size_of_the_Hirshfeld_moment_μB": [0, 0.74], "back_bonds_an_atom": {"before": 6.0, "kept": 4.0, "broken": 2.0}, "kept_back_bonds": {"to": "Mo", "length_Å": [2.66, 2.814], "ICOHP_eV": [-2.33, -1.6], "ICOBI": [0.651, 0.5]}}, {"atoms": "1 lifted Mo, bonded to 5 F of the added atoms", "rise_Å": 3.54, "Bader_charge_e": [-0.1, 1.93], "change_of_Löwdin_charge_e": 1.41, "back_bonds_an_atom": {"before": 6.0, "kept": 0.0, "broken": 6.0, "new": {"Mo": 1.0}}}, {"atoms": "2 lifted Mo, bonded to 6 F of the added atoms", "rise_Å": 3.81, "Bader_charge_e": [-0.1, 2.58], "change_of_Löwdin_charge_e": 1.85, "size_of_the_Hirshfeld_moment_μB": [0, 1.56], "back_bonds_an_atom": {"before": 6.0, "kept": 0.0, "broken": 6.0}}], "broken_back_bonds_in_the_cell": 24, "the_cell's_net_and_summed_absolute_moments_μB": {"before": [6.67, 10.8], "after": [12.15, 20.9]}}, "levels_eV": {"work_function_before_and_after": {"r²SCAN+rVV10": [4.15, 6.58], "RPBE": [3.91, 6.08], "rev-vdW-DF2": [4.36, 6.34]}, "its_change": {"r²SCAN+rVV10": 2.43, "RPBE": 2.17, "rev-vdW-DF2": 1.99}}, "other_structures": {"others_that_r²SCAN+rVV10_relaxed_to_within_0.01_to_0.2_eV_a_cell": 0, "some_with_other_sites_or_bonds (which needn't be the next lowest)": [{"r²SCAN+rVV10_energy_above_this_one_eV_a_cell": 1.2, "added_atoms": "7 F bonded to 1 Mo; 6 F bonded to 2 Mo; 5 F bonded to 2 Mo, with at least one of those over 0.6 Å above it; 5 F bonded to 3 Mo; 1 F bonded to 1 Mo, with at least one of those over 0.6 Å above it. Broken bonds of the surface's own: 24. New ones: 2."}]}, "structure": {"about": "Relaxed in r²SCAN+rVV10, in Cartesian Å, and without its 32 deepest atoms.", "cell": [[8.893, 0.0, 0.0], [0.0, 8.893, 0.0], [0.0, 0.0, 29.0]], "added": ["F 2.11 1.41 17.10", "F 5.68 3.56 16.31", "F 6.81 0.26 16.19", "F 2.86 7.69 16.06", "F 8.42 2.74 15.95", "F 1.97 4.53 15.90", "F 4.37 1.19 15.61", "F 0.49 0.15 15.30", "F 2.11 2.27 14.60", "F 8.48 5.21 14.57", "F 6.26 4.13 13.66", "F 2.53 8.84 13.61", "F 8.65 2.45 13.58", "F 6.99 0.25 13.25", "F 1.95 4.52 13.17", "F 4.67 2.02 13.16", "F 6.50 6.48 11.96", "F 0.36 0.02 11.93", "F 2.33 6.87 11.91", "F 4.50 4.56 11.91", "F 2.21 1.98 11.91", "F 8.52 4.53 11.90", "F 4.37 8.65 11.88", "F 6.80 2.49 11.84"], "others": ["Mo 2.40 0.50 15.54", "Mo 7.37 1.37 14.84", "Mo 5.53 2.60 14.74", "Mo 0.79 3.82 14.69", "Mo 6.53 4.48 11.54", "Mo 2.34 8.87 11.53", "Mo 6.64 0.00 11.10", "Mo 2.25 4.46 11.08", "Mo 0.00 8.89 9.85", "Mo 6.65 6.69 9.84", "Mo 0.00 4.46 9.84", "Mo 2.24 2.24 9.83", "Mo 2.24 6.66 9.82", "Mo 6.66 2.20 9.81", "Mo 4.44 4.45 9.80", "Mo 4.46 8.89 9.80", "Mo 0.00 2.22 8.35", "Mo 8.89 6.67 8.35", "Mo 4.45 6.67 8.32", "Mo 4.44 2.22 8.31", "Mo 2.22 0.00 8.28", "Mo 6.68 4.45 8.28", "Mo 6.68 0.00 8.20", "Mo 2.21 4.45 8.19"]}, "notes_on_the_results": {"doubts": ["It's magnetic in r²SCAN+rVV10 (20.9 μB over all atoms) but hardly or not at all in RPBE, so that may be r²SCAN's known excess of magnetism.", "In r²SCAN+rVV10 the program warned of: unconfirmed state.", "In RPBE the program warned of: unconfirmed state.", "In rev-vdW-DF2 the program warned of: unconfirmed state.", "Of the starting surface: It's magnetic in r²SCAN+rVV10 (10.8 μB over all atoms) but hardly or not at all in RPBE, so that may be r²SCAN's known excess of magnetism."]}, "run_times": ["r²SCAN+rVV10 relaxation of the starting surface in our DFT code, with other functionals' single points (56 atoms): 2,791 s on 32 vCPUs (AMD EPYC).", "r²SCAN+rVV10 relaxations of a gas in our DFT code, with other functionals' single points, 8 runs (1 to 7 atoms): 29 to 6,046 s each on 8 vCPUs (AMD EPYC, Intel Xeon).", "r²SCAN+rVV10 relaxations with the treatment undone, in our DFT code (56 atoms): 1,152 s on 32 vCPUs (AMD EPYC 9755).", "r²SCAN+rVV10 relaxations of the surfaces that products leave behind, in our DFT code, with other functionals' single points, 2 runs (55 to 75 atoms): 1,841 to 33,780 s each on 32 vCPUs (AMD EPYC, Intel Xeon).", "basin hopping on the learned potentials PET-MAD-XS and PET-MAD-S (1.6), 2 runs (80 atoms): 1,777 to 3,577 s each on 16 vCPUs (AMD EPYC).", "random changes to structures, with no calculation, 2 runs: 5 to 6 s each on 4 vCPUs (Intel Xeon).", "relaxations with a learned potential, and not DFT, 3 runs (80 atoms): 1 to 51 s each on one shared H100.", "r²SCAN+rVV10 relaxations of a coverage's candidates in our DFT code, with other functionals' single points (80 atoms): 9,895 s on 32 vCPUs (AMD EPYC).", "a look for atoms to remove, on the learned potential PET-MAD-S (1.6): 86 s on 32 vCPUs (AMD EPYC 9755)."]}